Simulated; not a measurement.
{"formula": "Na2Mn2Si2O7", "space_group": "P2_1/c", "property": "refractive index and optical absorption", "method": {"name": "r²SCAN+U by independent particles, moved to HSE06's gap, without excitons, local fields, phonons or spin–orbit coupling", "program": "dft", "known_error": "We have no test on magnets, and in our tests on 54 other crystals with direct gaps over 1.2 eV, it missed the refractive index measured below the gap by 3% on average."}, "notes": ["In a magnet one shift for all transitions is crude, and those within an ion's own shell, which colour many such crystals, are missing.", "The onsets share the error of HSE06's gap. In our tests on eight chalcogenides of divalent manganese, HSE06 missed the measured gap by 0.3 eV on average, and was about 1 eV too narrow in the one oxide.", "The remaining notes are on the crystal's structure and ground state.", "In our tests on oxides of divalent Mn or Ni, the gap in r²SCAN with a U was mostly too narrow, by up to 1.8 eV.", "r²SCAN+U can choose the wrong magnetic order, or give one to a crystal that really has none."], "values": {"refractive_index_at_long_wavelengths": 1.63, "electronic_permittivity": 2.66, "refractive_index_at_589_nm": 1.65, "birefringence_at_long_wavelengths": 0.006, "birefringence_at_589_nm": 0.007, "abbe_number": 50, "onset_of_direct_absorption_at_1_per_μm_eV": 4.82, "onset_above_band_gap_eV": 0.93, "onset_of_direct_absorption_at_10_per_μm_eV": 6.61, "direct_absorption_at_589_nm_per_μm": 0, "efficiency_of_an_ideal_solar_cell_0.5_μm_thick_by_direct_absorption_percent": 0.0}, "structure": {"cell": {"a": 5.719, "b": 13.318, "c": 10.458, "beta": 123.27}, "sites": [["Na", "4e", 0.0532, 0.1645, 0.381], ["Na", "4e", 0.4128, 0.2472, 0.6933], ["Mn", "4e", 0.2189, 0.0802, 0.8822], ["Mn", "4e", 0.4317, 0.0075, 0.2925], ["Si", "4e", 0.1528, 0.6188, 0.4716], ["Si", "4e", 0.2667, 0.6676, 0.9508], ["O", "4e", 0.0204, 0.0598, 0.192], ["O", "4e", 0.042, 0.1648, 0.9762], ["O", "4e", 0.0592, 0.1556, 0.682], ["O", "4e", 0.3406, 0.709, 0.4593], ["O", "4e", 0.3381, 0.6344, 0.1183], ["O", "4e", 0.3932, 0.5392, 0.5917], ["O", "4e", 0.4863, 0.6162, 0.9183]], "relaxed_in": "r²SCAN+U (U = 1.7 eV on Mn)", "starting_structure": "a measured one from the Crystallography Open Database"}, "ground_state": {"method": "r²SCAN+U", "program": "dft", "energy_above_hull_meV_per_atom": 3, "magnetic_order": "antiferromagnetic"}, "notes_on_the_results": {"notes": ["Every transition is moved up by 0.98 eV, which makes the least direct gap 3.91 eV, as in HSE06. That is also its band gap, to within 0.02 eV.", "The transition across r²SCAN+U's least direct gap, at Γ, is forbidden or nearly so: its Kane energy 2|p|²/m is under 0.01 eV. No transition at that point up to 3.0 eV higher has a mean Kane energy of 1 eV.", "Direct absorption that is under 1 per μm, but can still matter in a thick piece, begins at the least direct gap of 3.91 eV.", "Some polarisation reaches 1 per μm at 4.72 eV, and at 5.05 eV all of them do, a spread of 0.33 eV. The first polarisation lies along b and the last at 4° from c, 90° apart."]}, "run_times": {"this_property": ["HSE06 single point with band energies (52 atoms, 12 k-points, bands at 4 k-points, spin-polarised): 68 s on 32 vCPUs (AMD EPYC).", "r²SCAN+U single point with independent-particle optics (52 atoms, 60 k-points, 30-point k-mesh for the optics, 382 bands, k·p interpolation between the k-points, spin-polarised): 2.5 min on 16 vCPUs (AMD EPYC).", "r²SCAN+U single point with independent-particle optics (52 atoms, 60 k-points, 1 k-point for the optics, 119 empty bands, spin-polarised): 3.1 min on 16 vCPUs (AMD EPYC).", "Together these used 2.1 vCPU-hours."]}}